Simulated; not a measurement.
{"formula": "PtAuTeO6", "space_group": "C2/c", "property": "infrared spectrum", "method": {"name": "r²SCAN, from the harmonic vibrations at Γ and the Born charges, with those charges from Berry phases, and with the electronic permittivity in HSE06", "program": "dft", "known_error": "In our tests of r²SCAN on 200 measured infrared and Raman lines of 41 crystals, half of the frequencies were within 1.6% and nine in ten within 7%, soft ones worst, but no intensity was compared with a measurement; none of those tests was on a magnet."}, "notes": ["In our tests HSE06's electronic permittivity was 5% below the measured one in MnO, and 7 to 25% below PBEsol+U's in four oxides.", "By symmetry, the optical modes are 11Ag + 13Bg, seen in Raman spectra alone; and 13Au + 14Bu, seen in infrared spectra alone.", "Only a few kinds of bond are examined in naming a mode's motion, so it may also stretch others.", "The lines are at their harmonic, transverse frequencies. Stability away from Γ wasn't calculated. Intensities are areas, averaged over directions and for a mole of the formula as it's written. A relative one has the largest as 100, and is null where symmetry forbids the line. Brackets give the direction of the field that is absorbed. Only the main shares of the kinetic energy are given.", "The values leave out spin–orbit coupling.", "The remaining notes are on the crystal's structure and ground state.", "r²SCAN can choose the wrong magnetic order, or give one to a crystal that really has none."], "caution": "The crystal's structure or ground state is in some doubt; see the notes after the results.", "structure": {"cell": {"a": 5.119, "b": 9.277, "c": 9.695, "beta": 94.05}, "sites": [["Pt", "4e", 0, 0.3737, 0.25], ["Au", "4a", 0, 0, 0], ["Te", "4e", 0, 0.7033, 0.25], ["O", "8f", 0.1548, 0.4595, 0.8604], ["O", "8f", 0.1891, 0.1474, 0.8648], ["O", "8f", 0.2005, 0.2214, 0.3566]], "relaxed_in": "r²SCAN", "starting_structure": "a calculated one from the Alexandria database"}, "values": {"infrared_active_lines": 27, "strongest_line_cm-1": 519, "its_intensity_km_per_mol": 1343, "total_intensity_km_per_mol": 4740, "highest_polar_longitudinal_frequency_cm-1": 668, "lines": [{"frequency_cm-1": 48, "symmetry": "Bg", "relative_intensity": null, "raman_active": true, "kinetic_energy": "Pt 46%, Te 32%, O 23%"}, {"frequency_cm-1": 54, "symmetry": "Ag", "relative_intensity": null, "raman_active": true, "kinetic_energy": "Pt 51%, Te 27%, O 22%"}, {"frequency_cm-1": 83, "symmetry": "Bu (⊥ b)", "relative_intensity": 0, "raman_active": false, "kinetic_energy": "Au 92%"}, {"frequency_cm-1": 89, "symmetry": "Au (∥ b)", "relative_intensity": 0, "raman_active": false, "kinetic_energy": "Au 89%"}, {"frequency_cm-1": 99, "symmetry": "Bg", "relative_intensity": null, "raman_active": true, "kinetic_energy": "Pt 60%, O 23%, Te 17%"}, {"frequency_cm-1": 118, "symmetry": "Au (∥ b)", "relative_intensity": 1, "raman_active": false, "kinetic_energy": "Au 83%"}, {"frequency_cm-1": 124, "symmetry": "Bu (⊥ b)", "relative_intensity": 6, "raman_active": false, "kinetic_energy": "Au 60%, Pt 22%, O 17%"}, {"frequency_cm-1": 141, "symmetry": "Au (∥ b)", "relative_intensity": 0, "raman_active": false, "kinetic_energy": "Au 87%"}, {"frequency_cm-1": 142, "symmetry": "Bu (⊥ b)", "relative_intensity": 2, "raman_active": false, "kinetic_energy": "Au 62%, Pt 18%"}, {"frequency_cm-1": 167, "symmetry": "Bg", "relative_intensity": null, "raman_active": true, "kinetic_energy": "Te 63%, Pt 27%"}, {"frequency_cm-1": 174, "symmetry": "Bu (⊥ b)", "relative_intensity": 0, "raman_active": false, "kinetic_energy": "Te 57%, Pt 24%"}, {"frequency_cm-1": 221, "symmetry": "Bu (⊥ b)", "relative_intensity": 0, "raman_active": false, "kinetic_energy": "O 87%"}, {"frequency_cm-1": 222, "symmetry": "Ag", "relative_intensity": null, "raman_active": true, "kinetic_energy": "O 92%"}, {"frequency_cm-1": 224, "symmetry": "Bg", "relative_intensity": null, "raman_active": true, "kinetic_energy": "O 91%"}, {"frequency_cm-1": 226, "symmetry": "Au (∥ b)", "relative_intensity": 0, "raman_active": false, "kinetic_energy": "O 85%"}, {"frequency_cm-1": 244, "symmetry": "Bg", "relative_intensity": null, "raman_active": true, "kinetic_energy": "O 81%"}, {"frequency_cm-1": 250, "symmetry": "Bu (⊥ b)", "relative_intensity": 0, "raman_active": false, "kinetic_energy": "O 67%, Te 15%"}, {"frequency_cm-1": 281, "symmetry": "Ag", "relative_intensity": null, "raman_active": true, "kinetic_energy": "Te 62%, Pt 25%"}, {"frequency_cm-1": 285, "symmetry": "Au (∥ b)", "relative_intensity": 15, "raman_active": false, "kinetic_energy": "Te 63%, Pt 20%"}, {"frequency_cm-1": 293, "symmetry": "Bu (⊥ b)", "relative_intensity": 4, "raman_active": false, "kinetic_energy": "Te 40%, Pt 33%, O 24%"}, {"frequency_cm-1": 294, "symmetry": "Bg", "relative_intensity": null, "raman_active": true, "kinetic_energy": "Te 46%, Pt 29%, O 24%"}, {"frequency_cm-1": 310, "symmetry": "Bu (⊥ b)", "relative_intensity": 5, "raman_active": false, "kinetic_energy": "O 94%"}, {"frequency_cm-1": 314, "symmetry": "Bg", "relative_intensity": null, "raman_active": true, "kinetic_energy": "O 93%"}, {"frequency_cm-1": 317, "symmetry": "Au (∥ b)", "relative_intensity": 0, "raman_active": false, "kinetic_energy": "O 100%"}, {"frequency_cm-1": 320, "symmetry": "Ag", "relative_intensity": null, "raman_active": true, "kinetic_energy": "O 99%"}, {"frequency_cm-1": 328, "symmetry": "Au (∥ b)", "relative_intensity": 3, "raman_active": false, "kinetic_energy": "O 94%"}, {"frequency_cm-1": 336, "symmetry": "Ag", "relative_intensity": null, "raman_active": true, "kinetic_energy": "O 93%"}, {"frequency_cm-1": 494, "symmetry": "Bg", "relative_intensity": null, "raman_active": true, "kinetic_energy": "O 95%", "motion": "stretches Te–O"}, {"frequency_cm-1": 506, "symmetry": "Bg", "relative_intensity": null, "raman_active": true, "kinetic_energy": "O 91%", "motion": "stretches Pt–O"}, {"frequency_cm-1": 509, "symmetry": "Ag", "relative_intensity": null, "raman_active": true, "kinetic_energy": "O 89%", "motion": "stretches Pt–O and Te–O"}, {"frequency_cm-1": 519, "symmetry": "Au (∥ b)", "relative_intensity": 100, "raman_active": false, "kinetic_energy": "O 87%", "motion": "stretches Pt–O"}, {"frequency_cm-1": 521, "symmetry": "Bu (⊥ b)", "relative_intensity": 15, "raman_active": false, "kinetic_energy": "O 97%", "motion": "stretches Te–O"}, {"frequency_cm-1": 524, "symmetry": "Bu (⊥ b)", "relative_intensity": 75, "raman_active": false, "kinetic_energy": "O 90%", "motion": "stretches Te–O"}, {"frequency_cm-1": 535, "symmetry": "Bg", "relative_intensity": null, "raman_active": true, "kinetic_energy": "O 94%", "motion": "stretches Te–O and Pt–O"}, {"frequency_cm-1": 556, "symmetry": "Ag", "relative_intensity": null, "raman_active": true, "kinetic_energy": "O 95%", "motion": "stretches Te–O"}, {"frequency_cm-1": 566, "symmetry": "Au (∥ b)", "relative_intensity": 9, "raman_active": false, "kinetic_energy": "O 97%", "motion": "stretches Te–O"}, {"frequency_cm-1": 567, "symmetry": "Ag", "relative_intensity": null, "raman_active": true, "kinetic_energy": "O 100%", "motion": "stretches Pt–O"}, {"frequency_cm-1": 582, "symmetry": "Bu (⊥ b)", "relative_intensity": 44, "raman_active": false, "kinetic_energy": "O 94%", "motion": "stretches Te–O"}, {"frequency_cm-1": 583, "symmetry": "Ag", "relative_intensity": null, "raman_active": true, "kinetic_energy": "O 98%", "motion": "stretches Te–O and Pt–O"}, {"frequency_cm-1": 585, "symmetry": "Au (∥ b)", "relative_intensity": 0, "raman_active": false, "kinetic_energy": "O 98%", "motion": "stretches Pt–O"}, {"frequency_cm-1": 588, "symmetry": "Bu (⊥ b)", "relative_intensity": 10, "raman_active": false, "kinetic_energy": "O 97%", "motion": "stretches Pt–O"}, {"frequency_cm-1": 589, "symmetry": "Bg", "relative_intensity": null, "raman_active": true, "kinetic_energy": "O 99%", "motion": "stretches Pt–O"}, {"frequency_cm-1": 598, "symmetry": "Au (∥ b)", "relative_intensity": 0, "raman_active": false, "kinetic_energy": "O 99%", "motion": "stretches Te–O"}, {"frequency_cm-1": 599, "symmetry": "Bu (⊥ b)", "relative_intensity": 57, "raman_active": false, "kinetic_energy": "O 89%", "motion": "stretches Pt–O"}, {"frequency_cm-1": 612, "symmetry": "Bg", "relative_intensity": null, "raman_active": true, "kinetic_energy": "O 87%", "motion": "stretches Pt–O"}, {"frequency_cm-1": 612, "symmetry": "Ag", "relative_intensity": null, "raman_active": true, "kinetic_energy": "O 100%", "motion": "stretches Pt–O"}, {"frequency_cm-1": 621, "symmetry": "Au (∥ b)", "relative_intensity": 0, "raman_active": false, "kinetic_energy": "O 99%", "motion": "stretches Pt–O"}, {"frequency_cm-1": 638, "symmetry": "Ag", "relative_intensity": null, "raman_active": true, "kinetic_energy": "O 99%", "motion": "stretches Te–O"}, {"frequency_cm-1": 645, "symmetry": "Au (∥ b)", "relative_intensity": 2, "raman_active": false, "kinetic_energy": "O 98%", "motion": "stretches Te–O"}, {"frequency_cm-1": 661, "symmetry": "Bg", "relative_intensity": null, "raman_active": true, "kinetic_energy": "O 89%", "motion": "stretches Te–O"}, {"frequency_cm-1": 665, "symmetry": "Bu (⊥ b)", "relative_intensity": 1, "raman_active": false, "kinetic_energy": "O 92%", "motion": "stretches Te–O"}]}, "ground_state": {"method": "r²SCAN", "program": "dft", "energy_above_hull_meV_per_atom": 57, "magnetic_order": "antiferromagnetic", "kind_of_order_is_decided_in_this_method": false}, "notes_on_the_results": {"notes": ["The Born charges, as means over directions and each element's atoms, are 2.35 for Pt, 2.57 for Au, 5.22 for Te and −1.69 for O. A line's dipole needn't follow from the mean Born charges, since their principal values run from 1.65 to 2.94 for Pt, from 1.27 to 3.46 for Au, from 3.40 to 6.63 for Te and from −2.75 to −0.58 for O.", "The remaining notes are on the crystal's structure and ground state.", "The crystal's relaxation began in space group P-31c with 18 atoms in the primitive cell, and didn't keep that symmetry.", "The magnetic order is undecided, since the states that were compared may fill their orbitals differently.", "Against the structure on which the magnetic orders were first compared, the lowest one's relaxation strains the crystal by up to 4.4% and shifts atoms by up to 0.39 Å.", "The ground state's band edges weren't searched for again with spin–orbit coupling, so its gap with that may be too wide.", "Without a U, the gap in r²SCAN of a compound with moments on an open d shell can be several times too narrow."]}, "run_times": {"this_property": ["r²SCAN finite-difference Γ-point phonons with their ground state (36 atoms, 90 k-points, spin-polarised): 73 min on 16 vCPUs (Intel Xeon).", "r²SCAN single point with Berry-phase polarisation, 28 runs (36 atoms, 128 k-points, spin-polarised): 77 s to 7.9 min each on 16 vCPUs, summing to 94 min.", "HSE06 single point (36 atoms, 20 k-points, spin-polarised): 3.6 min on 16 vCPUs (Intel Xeon).", "HSE06 DFPT permittivity and Born charges with their ground state (36 atoms, 20 k-points, further k-points of its own for the field's response, spin-polarised): 43 min on 32 vCPUs (Intel Xeon).", "Together these used 69 vCPU-hours."]}}